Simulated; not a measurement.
{"fragment": "Ni(CO)4", "formula": "NiC4O4", "covered_by": "Si*, 18 in the cell, or 15.6 a nm²", "face": "NiSi₂(111)", "about": "Part of a network of reactions for the thermal atomic layer deposition of NiSi2 on itself. The slab was cut from the crystal at rev-vdW-DF2's lattice (a = 5.437 Å), and is 10.9 Å thick, with its lowest 50% of atoms held and Si outermost. In rev-vdW-DF2 it had the lowest surface energy of 18 endings of 9 low-index faces that aren't polar, each in its smallest cell, at chemical potentials midway between those of the film's equilibria with its two neighbouring solids. In rev-vdW-DF2's tests of this slab with Cl, CO and an adatom, a finer k-mesh than the energies' moved an energy of adsorption by up to 0.02 eV (2.5%), a wider cell (where the site was the same) by 0.009 eV (1.1%), and more held layers by 0.01 eV (1.2%), where the percentages are of those energies' mean size.", "method": "Plane-wave PAW DFT in our DFT code. rev-vdW-DF2 made the structures and vibrations, from starts that learned potentials proposed, and r²SCAN+rVV10, optB88-vdW and RPBE are single points on those structures. optB88-vdW is close kin to rev-vdW-DF2, so their agreement shows little. RPBE has no dispersion, so it binds large fragments too weakly, to the slab and to each other. A star marks what is adsorbed. Energies are electronic, with no zero-point energy unless they say so. PET-MAD ran with D3 dispersion. The slab is Ni36Si72, with its lowest 54 atoms held, in a cell of 1.15 nm² by 32.5 Å, with a dipole correction. Its k-mesh is 2×2 shifted for structures and 3×3 shifted for energies, which are extrapolated from a Gaussian smearing of 0.2 eV. Each energy had a search for lower electronic states. rev-vdW-DF2's also tested for a magnet, and the other methods have spin only where it found one. In a bond or a structure the slab's atoms are marked (s) and the layer's (l), and z is from the slab's highest atom under the layer alone. Atoms count as bonded within 1.22 times the sum of their covalent radii plus 0.1 Å, and hollows of different stacking aren't told apart. Wavenumbers are with the slab held still, so by the reduced mass the stretch of a bond to one of its atoms is too low, by up to about half where that atom is much the lighter. The layer is held still too, so the stretch of a heavy atom's bond to one of its light atoms can be several times too low. The layer serves as the surface. Its atoms stay near their places in the lowest arrangement found in which all touch the slab, and none of the slab's moves by over about 1.8 Å. Each energy is taken against that layer alone. Whatever the equation names is added to the whole layer. Whether such a layer would form, or last at a process's temperature, isn't tested here.", "the_layer_alone_in_rev-vdW-DF2": {"copies_by_their_bonds": {"Si to 1 Ni and 3 Si": 9, "Si to 1 Si": 9}, "contacts_of_bonding_length_between_copies": {"Si–Si": 27}}, "known_errors": ["Against 9 binding energies of H, O and small molecules on Ru, Rh and Ir, derived from measurements, the mean absolute error was 0.33 eV (29% of the mean size) in rev-vdW-DF2, 0.49 (43%) in r²SCAN+rVV10, 0.33 (29%) in optB88-vdW and 0.29 (25%) in RPBE. In rev-vdW-DF2, all of them were too strong. RPBE's error is mostly that of NH₃ and two alkanes, which it binds too weakly or not at all. In rev-vdW-DF2, 7 differences between them of over 0.2 eV (0.61 on average) were 25% off, and 100% had the right sign. So rev-vdW-DF2 missed our pass mark (0.2 eV and 25%, with differences under 50% off and 85% right in sign). Trends between faces are barely tested. No measured case had a halogen, a precursor or a large ligand, or was on Mo or a compound.", "In all 26 whole reactions that were checked against tabulated enthalpies (of metal halides, carbonyls and RuO₄), all four methods put the way from the gaseous precursor to the film too far uphill, by a mean 1.6 to 1.9 eV a molecule (47% to 57% of the mean size). Their spread doesn't show this error, and how it's shared among the steps is unknown.", "That check is of clean faces. Among spectators only two values were checked, water's binding among O on Ru and CO's barrier to burning among O on Rh (with 0.44 of a layer, against the measured 0.5), and the mean absolute error was 0.18 eV (20% of the mean size) in rev-vdW-DF2, 0.33 (37%) in r²SCAN+rVV10, 0.18 (21%) in optB88-vdW and 0.27 (30%) in RPBE. These are too few for a pass.", "A lower arrangement may exist. A fragment that is no step's reactant has seldom had such a start.", "Of 161 random states and tops on covered faces, a search twice as long from another seed found one lower by over 0.1 eV for 29 (18%), by 1.12 eV at most, and only a higher one for 25. It found one for 1 of the 2 that had none.", "In 14 random cases with no spin in the narrower cells, VASP's r²SCAN+rVV10 gave the saddles' heights over their two ends within 0.008 eV of this program's on average (1.0% of their mean size), and 0.04 eV at worst."], "search": "The learned potential PET-MAD relaxed 112 starts, and then 96 changes to the lowest. The starts brought the free molecule down onto the layer, so a lower form may lie behind a barrier. Another learned potential relaxed the lowest again, with more starts. DFT relaxed 5 of the proposed structures.", "reaction": "Ni(CO)4(g) → Ni(CO)4*", "its_energy_eV": {"covered": {"rev-vdW-DF2": -0.31, "r²SCAN+rVV10": -0.35, "optB88-vdW": -0.42, "RPBE": 0.18, "range": "0.60 eV, 190% of their mean size (0.11 eV without RPBE)", "signs": "differ, but only by RPBE's"}, "clean": {"rev-vdW-DF2": -0.37, "r²SCAN+rVV10": -0.43, "optB88-vdW": -0.5, "RPBE": 0.2}}, "rise_from_the_clean_face_eV": {"rev-vdW-DF2": 0.06, "r²SCAN+rVV10": 0.07, "optB88-vdW": 0.07, "RPBE": -0.02, "range": "0.09 eV, of values near zero (0.01 eV without RPBE)", "signs": "too near zero to tell"}, "in_rev-vdW-DF2": {"bonded": "no bond to the slab", "bonded_on_the_clean_face": "no bond to the slab", "bonds_to_the_slab_Å": "none, and the nearest contact is 3.69 Å", "own_bonds_Å": {"Ni1–C2": 1.81, "C2–O3": 1.15, "Ni1–C4": 1.81, "C4–O5": 1.15, "Ni1–C6": 1.81, "C6–O7": 1.15, "Ni1–C8": 1.81, "C8–O9": 1.15}, "bader_charge_e": -0.06, "bader_charges_e": {"Ni1": 0.58, "C2": 0.97, "O3": -1.11, "C4": 0.96, "O5": -1.13, "C6": 0.96, "O7": -1.13, "C8": 0.96, "O9": -1.13}, "work_function_eV": {"the_layer_alone": 4.77, "with_it": 4.65}, "wavenumbers_cm-1": "12 15 28 30 32 32 66 68 78 78 81 281 282 283 399 453 453 454 469 471 472 476 478 2020 2021 2040 2097", "structure_Å": "Ni1 0.00 0.00 6.70; C2 0.00 0.02 8.51; O3 -0.01 0.03 9.66; C4 -1.49 0.84 6.12; O5 -2.45 1.38 5.77; C6 0.01 -1.72 6.13; O7 0.03 -2.81 5.77; C8 1.49 0.85 6.11; O9 2.44 1.38 5.75"}, "run_times": ["a search for a fragment's layers with the learned potential PET-MAD (129 atoms): 3,088 s on 16 vCPUs (AMD EPYC).", "anneals by molecular dynamics, and relaxations with a learned potential, and not DFT (126 atoms): 99 s on one shared H100.", "relaxations with a learned potential, and not DFT, 2 runs (126 to 135 atoms): 1 to 30 s each on one shared H100.", "rev-vdW-DF2 relaxation of a slab in our DFT code, 6 runs (126 to 135 atoms): 89 to 748 s each on 16 vCPUs (AMD EPYC, Intel Xeon).", "rev-vdW-DF2 single point on a slab in our DFT code, with a search for lower electronic states, 4 runs (126 to 135 atoms): 61 to 525 s each on 16 vCPUs (AMD EPYC, Intel Xeon).", "a search for a fragment's poses with the learned potential PET-MAD (135 atoms): 1,398 s on 16 vCPUs (Intel Xeon).", "r²SCAN+rVV10 single point on a slab in our DFT code, with a search for lower electronic states, 2 runs (126 to 135 atoms): 257 to 264 s each on 16 vCPUs (AMD EPYC, Intel Xeon).", "optB88-vdW single point on a slab in our DFT code, with a search for lower electronic states, 2 runs (126 to 135 atoms): 60 to 178 s each on 16 vCPUs (AMD EPYC, Intel Xeon).", "RPBE single point on a slab in our DFT code, with a search for lower electronic states, 2 runs (126 to 135 atoms): 45 to 166 s each on 16 vCPUs (AMD EPYC, Intel Xeon).", "rev-vdW-DF2 force constants of an adsorbate by finite differences in our DFT code, 2 runs (135 atoms): 1,010 to 1,913 s each on 16 vCPUs (Intel Xeon)."]}